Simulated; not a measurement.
{"material": "Re on diamond(110)", "family": "contacts to diamond", "design": {"semiconductor": "diamond", "face": "(110)", "contact": "Re", "termination": null}, "name": "Re on diamond(110)", "semiconductor": "diamond", "semiconductor_face": "(110)", "contact": "Re", "contact_structure": "hcp", "contact_space_group": "P6_3/mmc", "spin": "none, so any magnetic order is left out", "terminating_element": null, "segregated_element": null, "method": "Periodic cells of alternating semiconductor and contact, each with two interfaces and its own orientation of the contact, which takes the strain. The learned potential PET-MAD chose each cell's endings and arrangement. Our DFT code then relaxed all but the semiconductor's middle in r²SCAN (PAW, 480 eV). A barrier joins r²SCAN's Fermi level to the bulk's HSE06 band edges through the electrostatic potential in that middle, with spin–orbit coupling in the valence edge. It and the interface energy are means of the cell's two interfaces. The interface energy is against the bulk semiconductor and the strained contact, whose strain energy is the learned potential's, at the chemical potentials given, which are in the middle of any range that is left free, and against the pure element for any added atoms. That with no reservoir has each cell at the potentials that favour it least, of those that the two crystals allow. A relaxation has settled once its forces are under 0.12 eV/Å and the next step promises under 0.03 eV, or once they are under 0.35 eV/Å and two steps have gained under 0.03 eV.", "check_against_measurements": {"summary": "This method failed its comparison with measurements on such contacts. Against published hole barriers of 38 contacts on bare or terminated diamond, it was 0.62 eV off (root mean square), and 0.31 eV too high on average. The difference between two contacts or terminations was 0.66 eV off, which ties with the 0.67 eV of predicting none. Compounds and interface energies are unchecked. That comparison came before terminated faces were made to keep their order, and a rerun of most of those cases was no better. The calculated gap is 5.30 eV, against a measured 5.47 (as quoted by Baumann and Nemanich, Journal of Applied Physics 83, 2072, 1998). So these values are this method's, and aren't known to be a real contact's.", "properties": {}}, "notes": ["every interface is clean and at 0 K; the search lets the outer 3 to 4 Å of each crystal mix, which for a reactive metal can take up most or all of the contact, as that may be only 11 Å thick", "the search is short and can miss the lowest arrangement, and the barriers have no image lowering or band bending", "the k-mesh is shifted to leave out the zone's centre, so states at a band's very edge aren't sampled; a negative barrier means that the Fermi level lies in the band, and its size is rough", "VASP supplied the band edges' small steps from the k-mesh to the true extrema, and the spin–orbit shift"], "electron_barrier_eV": 4.26, "hole_barrier_eV": 1.03, "hse06_band_gap_eV": 5.3, "interface_energy_J_per_m2": 4.17, "interface_energy_with_no_reservoir_J_per_m2": 4.17, "values_are": "means over the cells", "cells_without_a_result": 0, "barrier_standard_error_eV": 0.1, "barrier_standard_error_is": "from the 0.14 eV by which such a contact's cells usually scatter", "chemical_potentials_against_the_elements_eV": {"C": 0.0, "Re": 0.0}, "cells": [{"contact_face": "(0001)", "contact_strains_percent": [5.4, -3.2], "area_angstrom2": 53.8, "formula": "C168Re48", "electron_barrier_eV": 4.24, "hole_barrier_eV": 1.05, "interface_energy_J_per_m2": 4.12, "k_mesh": [6, 4, 1], "largest_force_eV_per_angstrom": 0.265, "relaxation_settled": true, "thickest_mixed_layer_angstrom": 0.0, "contact_atoms": 48, "contact_atoms_over_3.6_angstrom_from_the_semiconductors": 32, "structure_from_the_learned_potential": {"lattice_angstrom": [[5.035, 0.0, 0.0], [0.0, 10.682, 0.0], [0.872, -1.57, 31.146]], "species": ["Re", "Re", "Re", "Re", "Re", "Re", "Re", "Re", "Re", "Re", "Re", "Re", "Re", "Re", "Re", "Re", "C", "C", "C", "C", "C", "C", "C", "C", "C", "C", "C", "C", "C", "C", "C", "C", "C", "C", "C", "C", "C", "C", "C", "C", "C", "C", "C", "C", "C", "C", "C", "C", "C", "C", "C", "C", "C", "C", "C", "C", "C", "C", "C", "C", "C", "C", "C", "C", "C", "C", "C", "C", "C", "C", "C", "C", "C", "C", "C", "C", "C", "C", "C", "C", "C", "C", "C", "C", "C", "C", "C", "C", "C", "C", "C", "C", "C", "C", "C", "C", "C", "C", "C", "C", "C", "C", "C", "C", "C", "C", "C", "C", "C", "C", "C", "C", "C", "C", "C", "C", "C", "C", "C", "C", "C", "C", "C", "C", "C", "C", "C", "C", "C", "C", "C", "C", "C", "C", "C", "C", "C", "C", "C", "C", "C", "C", "C", "C", "C", "C", "C", "C", "C", "C", "C", "C", "C", "C", "C", "C", "C", "C", "C", "C", "C", "C", "C", "C", "C", "C", "C", "C", "C", "C", "C", "C", "C", "C", "C", "C", "C", "C", "C", "C", "C", "C", "C", "C", "Re", "Re", "Re", "Re", "Re", "Re", "Re", "Re", "Re", "Re", "Re", "Re", "Re", "Re", "Re", "Re", "Re", "Re", "Re", "Re", "Re", "Re", "Re", "Re", "Re", "Re", "Re", "Re", "Re", "Re", "Re", "Re"], "cartesian_positions_angstrom": [[0.332, 10.578, -11.055], [2.875, 6.595, -11.037], [2.862, 3.9, -11.011], [0.398, 2.595, -10.992], [2.96, 1.233, -10.979], [0.386, 7.915, -10.942], [0.456, 5.239, -10.918], [2.928, 9.262, -10.883], [1.276, 1.199, -9.004], [3.763, 5.208, -8.975], [3.797, 7.888, -8.837], [1.212, 9.238, -8.837], [3.754, 2.584, -8.846], [1.191, 6.537, -8.704], [1.244, 3.842, -8.639], [3.749, 10.599, -8.588], [0.022, 2.641, -6.92], [1.258, 1.777, -6.919], [2.493, 2.644, -6.905], [3.78, 8.903, -6.9], [2.507, 6.204, -6.898], [3.768, 1.777, -6.898], [1.254, 5.329, -6.89], [3.78, 5.388, -6.881], [2.541, 9.766, -6.874], [0.013, 6.207, -6.874], [5.02, 9.773, -6.874], [1.26, 8.957, -6.825], [3.773, 4.443, -5.686], [2.516, 7.136, -5.674], [5.031, 3.573, -5.682], [2.522, 3.565, -5.674], [1.262, 0.88, -5.673], [1.261, 8.004, -5.665], [0.005, 7.138, -5.668], [1.262, 4.427, -5.654], [-0.003, 0.026, -5.666], [3.778, 7.994, -5.654], [2.516, 0.014, -5.66], [3.769, 0.886, -5.66], [2.517, 6.224, -4.408], [5.034, 2.67, -4.412], [1.257, 1.775, -4.409], [2.519, 2.663, -4.406], [3.78, 5.335, -4.404], [1.259, 5.334, -4.4], [0.004, 6.23, -4.406], [5.035, 9.797, -4.404], [3.778, 8.9, -4.4], [2.516, 9.79, -4.4], [1.256, 8.899, -4.397], [3.78, 1.783, -4.401], [0.0, 7.121, -3.147], [3.777, 4.451, -3.147], [0.0, 0.0, -3.147], [3.777, 8.011, -3.147], [0.0, 3.561, -3.147], [3.777, 0.89, -3.147], [2.518, 7.121, -3.147], [1.259, 4.451, -3.147], [2.518, 0.0, -3.147], [1.259, 8.011, -3.147], [2.518, 3.561, -3.147], [1.259, 0.89, -3.147], [1.259, 8.902, -1.888], [0.0, 6.231, -1.888], [1.259, 1.78, -1.888], [0.0, 9.792, -1.888], [1.259, 5.341, -1.888], [0.0, 2.67, -1.888], [3.777, 8.902, -1.888], [2.518, 6.231, -1.888], [3.777, 1.78, -1.888], [2.518, 9.792, -1.888], [3.777, 5.341, -1.888], [2.518, 2.67, -1.888], [2.518, 0.0, -0.629], [1.259, 8.011, -0.629], [2.518, 3.561, -0.629], [1.259, 0.89, -0.629], [2.518, 7.121, -0.629], [1.259, 4.451, -0.629], [0.0, 0.0, -0.629], [3.777, 8.011, -0.629], [0.0, 3.561, -0.629], [3.777, 0.89, -0.629], [0.0, 7.121, -0.629], [3.777, 4.451, -0.629], [3.777, 1.78, 0.629], [2.518, 9.792, 0.629], [3.777, 5.341, 0.629], [2.518, 2.67, 0.629], [3.777, 8.902, 0.629], [2.518, 6.231, 0.629], [1.259, 1.78, 0.629], [0.0, 9.792, 0.629], [1.259, 5.341, 0.629], [0.0, 2.67, 0.629], [1.259, 8.902, 0.629], [0.0, 6.231, 0.629], [0.0, 3.561, 1.888], [3.777, 0.89, 1.888], [0.0, 7.121, 1.888], [3.777, 4.451, 1.888], [0.0, 0.0, 1.888], [3.777, 8.011, 1.888], [2.518, 3.561, 1.888], [1.259, 0.89, 1.888], [2.518, 7.121, 1.888], [1.259, 4.451, 1.888], [2.518, 0.0, 1.888], [1.259, 8.011, 1.888], [1.259, 5.341, 3.147], [0.0, 2.67, 3.147], [1.259, 8.902, 3.147], [0.0, 6.231, 3.147], [1.259, 1.78, 3.147], [0.0, 9.792, 3.147], [3.777, 5.341, 3.147], [2.518, 2.67, 3.147], [3.777, 8.902, 3.147], [2.518, 6.231, 3.147], [3.777, 1.78, 3.147], [2.518, 9.792, 3.147], [1.26, 8.009, 4.401], [2.52, 7.121, 4.399], [1.258, 0.892, 4.404], [5.042, 3.553, 4.408], [2.519, 3.566, 4.401], [5.036, -0.002, 4.406], [3.782, 0.896, 4.4], [3.78, 8.008, 4.4], [5.039, 7.118, 4.405], [2.521, 0.007, 4.402], [1.258, 4.455, 4.405], [3.786, 4.45, 4.406], [1.272, 8.914, 5.65], [2.524, 6.233, 5.659], [3.778, 1.787, 5.658], [3.779, 8.898, 5.657], [0.009, 2.663, 5.666], [1.268, 1.781, 5.661], [5.037, 9.786, 5.659], [5.044, 6.222, 5.659], [2.519, 2.674, 5.659], [2.532, 9.8, 5.659], [3.781, 5.34, 5.661], [1.269, 5.338, 5.666], [3.785, 8.008, 6.909], [2.518, 7.129, 6.911], [1.262, 8.019, 6.905], [5.046, 7.119, 6.912], [1.257, 0.897, 6.924], [5.038, -0.006, 6.919], [3.789, 0.894, 6.913], [5.036, 3.556, 6.925], [2.521, 3.567, 6.917], [1.257, 4.439, 6.919], [2.525, 0.014, 6.92], [3.781, 4.452, 6.923], [1.256, 8.92, 8.164], [2.512, 6.222, 8.171], [1.26, 5.348, 8.169], [3.769, 1.806, 8.167], [-0.008, 9.775, 8.185], [-0.002, 6.208, 8.176], [3.77, 8.906, 8.183], [3.768, 5.354, 8.183], [2.513, 2.672, 8.189], [-0.002, 2.662, 8.198], [2.514, 9.784, 8.188], [1.259, 1.795, 8.207], [3.774, 7.95, 9.342], [5.016, 0.033, 9.388], [0.01, 7.137, 9.387], [2.489, 7.153, 9.385], [1.251, 0.848, 9.401], [3.772, 0.91, 9.407], [2.518, 0.031, 9.416], [1.246, 8.008, 9.408], [1.257, 4.465, 9.414], [2.533, 3.594, 9.422], [3.768, 4.459, 9.428], [5.004, 3.595, 9.437], [1.29, 6.33, 11.097], [3.796, 2.404, 11.155], [3.851, 10.399, 11.227], [1.278, 3.667, 11.364], [3.816, 7.707, 11.361], [1.247, 9.038, 11.341], [1.272, 1.042, 11.492], [3.765, 5.045, 11.512], [2.098, 7.679, 13.395], [4.578, 1.022, 13.431], [4.649, 9.025, 13.454], [2.075, 5.028, 13.483], [4.635, 3.663, 13.509], [2.167, 2.357, 13.528], [4.694, 6.361, 13.564], [2.157, 10.344, 13.554], [1.266, 6.362, 15.769], [3.777, 5.014, 15.707], [1.264, 9.005, 15.726], [3.748, 7.692, 15.684], [1.244, 1.004, 15.676], [3.788, 10.366, 15.733], [1.247, 3.689, 15.723], [3.784, 2.342, 15.78], [4.638, 6.368, 17.936], [2.116, 5.006, 17.927], [4.635, 9.009, 17.889], [2.154, 7.679, 17.972], [4.656, 1.002, 17.936], [2.123, 10.359, 17.951], [4.659, 3.686, 17.983], [2.119, 2.349, 17.882]]}, "structure_relaxed_in_r2scan": {"lattice_angstrom": [[5.035, 0.0, 0.0], [0.0, 10.682, 0.0], [0.879, -1.502, 31.231]], "species": ["Re", "Re", "Re", "Re", "Re", "Re", "Re", "Re", "Re", "Re", "Re", "Re", "Re", "Re", "Re", "Re", "C", "C", "C", "C", "C", "C", "C", "C", "C", "C", "C", "C", "C", "C", "C", "C", "C", "C", "C", "C", "C", "C", "C", "C", "C", "C", "C", "C", "C", "C", "C", "C", "C", "C", "C", "C", "C", "C", "C", "C", "C", "C", "C", "C", "C", "C", "C", "C", "C", "C", "C", "C", "C", "C", "C", "C", "C", "C", "C", "C", "C", "C", "C", "C", "C", "C", "C", "C", "C", "C", "C", "C", "C", "C", "C", "C", "C", "C", "C", "C", "C", "C", "C", "C", "C", "C", "C", "C", "C", "C", "C", "C", "C", "C", "C", "C", "C", "C", "C", "C", "C", "C", "C", "C", "C", "C", "C", "C", "C", "C", "C", "C", "C", "C", "C", "C", "C", "C", "C", "C", "C", "C", "C", "C", "C", "C", "C", "C", "C", "C", "C", "C", "C", "C", "C", "C", "C", "C", "C", "C", "C", "C", "C", "C", "C", "C", "C", "C", "C", "C", "C", "C", "C", "C", "C", "C", "C", "C", "C", "C", "C", "C", "C", "C", "C", "C", "C", "C", "Re", "Re", "Re", "Re", "Re", "Re", "Re", "Re", "Re", "Re", "Re", "Re", "Re", "Re", "Re", "Re", "Re", "Re", "Re", "Re", "Re", "Re", "Re", "Re", "Re", "Re", "Re", "Re", "Re", "Re", "Re", "Re"], "cartesian_positions_angstrom": [[0.304, 10.572, -11.085], [2.878, 6.588, -11.099], [2.861, 3.878, -11.025], [0.415, 2.587, -11.049], [2.935, 1.188, -11.001], [0.388, 7.886, -10.982], [0.402, 5.214, -10.898], [2.925, 9.237, -10.914], [1.273, 1.18, -9.032], [3.707, 5.248, -8.983], [3.803, 7.898, -8.864], [1.255, 9.242, -8.893], [3.811, 2.599, -8.911], [1.182, 6.55, -8.72], [1.2, 3.827, -8.606], [3.727, 10.619, -8.608], [0.037, 2.658, -6.918], [1.258, 1.783, -6.916], [2.481, 2.659, -6.902], [3.776, 8.896, -6.884], [2.512, 6.187, -6.876], [3.766, 1.803, -6.928], [1.252, 5.32, -6.889], [3.777, 5.376, -6.876], [2.55, 9.769, -6.876], [0.001, 6.197, -6.855], [5.006, 9.771, -6.869], [1.258, 8.966, -6.848], [3.772, 4.434, -5.682], [2.512, 7.135, -5.676], [5.024, 3.563, -5.677], [2.515, 3.568, -5.676], [1.261, 0.886, -5.68], [1.259, 8.01, -5.678], [0.007, 7.136, -5.668], [1.251, 4.42, -5.645], [-0.001, 0.027, -5.675], [3.777, 7.983, -5.661], [2.519, 0.021, -5.672], [3.774, 0.901, -5.675], [2.513, 6.226, -4.409], [5.032, 2.669, -4.411], [1.258, 1.779, -4.409], [2.517, 2.671, -4.409], [3.775, 5.336, -4.414], [1.256, 5.336, -4.407], [0.001, 6.228, -4.404], [5.034, 9.794, -4.409], [3.774, 8.9, -4.409], [2.518, 9.795, -4.407], [1.26, 8.906, -4.407], [3.774, 1.786, -4.408], [0.0, 7.121, -3.147], [3.777, 4.451, -3.147], [0.0, 0.0, -3.147], [3.777, 8.011, -3.147], [0.0, 3.561, -3.147], [3.777, 0.89, -3.147], [2.518, 7.121, -3.147], [1.259, 4.451, -3.147], [2.518, 0.0, -3.147], [1.259, 8.011, -3.147], [2.518, 3.561, -3.147], [1.259, 0.89, -3.147], [1.259, 8.902, -1.888], [0.0, 6.231, -1.888], [1.259, 1.78, -1.888], [0.0, 9.792, -1.888], [1.259, 5.341, -1.888], [0.0, 2.67, -1.888], [3.777, 8.902, -1.888], [2.518, 6.231, -1.888], [3.777, 1.78, -1.888], [2.518, 9.792, -1.888], [3.777, 5.341, -1.888], [2.518, 2.67, -1.888], [2.518, 0.0, -0.629], [1.259, 8.011, -0.629], [2.518, 3.561, -0.629], [1.259, 0.89, -0.629], [2.518, 7.121, -0.629], [1.259, 4.451, -0.629], [0.0, 0.0, -0.629], [3.777, 8.011, -0.629], [0.0, 3.561, -0.629], [3.777, 0.89, -0.629], [0.0, 7.121, -0.629], [3.777, 4.451, -0.629], [3.777, 1.78, 0.629], [2.518, 9.792, 0.629], [3.777, 5.341, 0.629], [2.518, 2.67, 0.629], [3.777, 8.902, 0.629], [2.518, 6.231, 0.629], [1.259, 1.78, 0.629], [0.0, 9.792, 0.629], [1.259, 5.341, 0.629], [0.0, 2.67, 0.629], [1.259, 8.902, 0.629], [0.0, 6.231, 0.629], [0.0, 3.561, 1.888], [3.777, 0.89, 1.888], [0.0, 7.121, 1.888], [3.777, 4.451, 1.888], [0.0, 0.0, 1.888], [3.777, 8.011, 1.888], [2.518, 3.561, 1.888], [1.259, 0.89, 1.888], [2.518, 7.121, 1.888], [1.259, 4.451, 1.888], [2.518, 0.0, 1.888], [1.259, 8.011, 1.888], [1.259, 5.341, 3.147], [0.0, 2.67, 3.147], [1.259, 8.902, 3.147], [0.0, 6.231, 3.147], [1.259, 1.78, 3.147], [0.0, 9.792, 3.147], [3.777, 5.341, 3.147], [2.518, 2.67, 3.147], [3.777, 8.902, 3.147], [2.518, 6.231, 3.147], [3.777, 1.78, 3.147], [2.518, 9.792, 3.147], [1.26, 8.01, 4.407], [2.52, 7.116, 4.409], [1.259, 0.892, 4.407], [5.036, 3.561, 4.408], [2.52, 3.562, 4.41], [5.036, -0.0, 4.404], [3.777, 0.89, 4.407], [3.775, 8.013, 4.407], [5.033, 7.119, 4.408], [2.516, -0.001, 4.408], [1.259, 4.455, 4.413], [3.779, 4.456, 4.41], [1.259, 8.907, 5.662], [2.518, 6.227, 5.668], [3.778, 1.785, 5.661], [3.777, 8.904, 5.665], [0.002, 2.672, 5.67], [1.258, 1.78, 5.666], [5.035, 9.792, 5.663], [5.034, 6.23, 5.67], [2.517, 2.669, 5.67], [2.519, 9.792, 5.671], [3.777, 5.34, 5.674], [1.258, 5.344, 5.674], [3.776, 8.01, 6.923], [2.519, 7.118, 6.925], [1.263, 8.016, 6.923], [5.038, 7.122, 6.929], [1.258, 0.893, 6.929], [5.032, 0.004, 6.918], [3.779, 0.896, 6.921], [5.037, 3.566, 6.928], [2.516, 3.56, 6.929], [1.261, 4.444, 6.931], [2.521, 0.008, 6.928], [3.774, 4.449, 6.934], [1.259, 8.935, 8.174], [2.514, 6.212, 8.19], [1.26, 5.333, 8.195], [3.781, 1.809, 8.161], [-0.008, 9.782, 8.184], [0.002, 6.209, 8.195], [3.776, 8.905, 8.195], [3.775, 5.353, 8.195], [2.514, 2.66, 8.194], [0.009, 2.668, 8.191], [2.525, 9.782, 8.196], [1.259, 1.788, 8.199], [3.774, 7.948, 9.366], [5.029, 0.036, 9.373], [0.027, 7.147, 9.385], [2.483, 7.148, 9.389], [1.255, 0.854, 9.398], [3.779, 0.914, 9.409], [2.52, 0.048, 9.396], [1.256, 8.022, 9.402], [1.268, 4.431, 9.445], [2.551, 3.573, 9.418], [3.774, 4.451, 9.429], [4.997, 3.575, 9.432], [1.307, 6.32, 11.124], [3.831, 2.425, 11.12], [3.852, 10.391, 11.248], [1.216, 3.655, 11.432], [3.782, 7.697, 11.417], [1.23, 9.039, 11.372], [1.325, 1.01, 11.505], [3.756, 5.077, 11.544], [2.109, 7.702, 13.428], [4.631, 1.043, 13.422], [4.648, 9.052, 13.501], [2.098, 5.069, 13.52], [4.615, 3.669, 13.561], [2.173, 2.378, 13.547], [4.731, 6.364, 13.604], [2.153, 10.349, 13.615], [1.256, 6.392, 15.824], [3.744, 5.053, 15.805], [1.224, 9.04, 15.798], [3.716, 7.728, 15.728], [1.229, 1.042, 15.754], [3.776, 10.41, 15.769], [1.22, 3.719, 15.749], [3.762, 2.369, 15.842], [4.689, 6.395, 17.951], [2.135, 5.024, 17.978], [4.659, 9.043, 17.922], [2.197, 7.706, 18.021], [4.689, 1.033, 17.998], [2.168, 10.382, 17.944], [4.684, 3.71, 17.998], [2.15, 2.385, 17.908]]}}, {"contact_face": "(0001)", "contact_strains_percent": [5.4, 3.3], "area_angstrom2": 35.9, "formula": "C96Re40", "electron_barrier_eV": 4.28, "hole_barrier_eV": 1.01, "interface_energy_J_per_m2": 4.22, "k_mesh": [6, 4, 1], "largest_force_eV_per_angstrom": 0.315, "relaxation_settled": true, "thickest_mixed_layer_angstrom": 0.0, "contact_atoms": 40, "contact_atoms_over_3.6_angstrom_from_the_semiconductors": 30, "structure_from_the_learned_potential": {"lattice_angstrom": [[-5.035, 0.0, 0.0], [-2.518, -7.121, 0.0], [2.933, 1.802, 32.673]], "species": ["Re", "Re", "Re", "Re", "Re", "Re", "Re", "Re", "Re", "Re", "C", "C", "C", "C", "C", "C", "C", "C", "C", "C", "C", "C", "C", "C", "C", "C", "C", "C", "C", "C", "C", "C", "C", "C", "C", "C", "C", "C", "C", "C", "C", "C", "C", "C", "C", "C", "C", "C", "C", "C", "C", "C", "C", "C", "C", "C", "C", "C", "C", "C", "C", "C", "C", "C", "C", "C", "C", "C", "C", "C", "C", "C", "C", "C", "C", "C", "C", "C", "C", "C", "C", "C", "C", "C", "C", "C", "C", "C", "C", "C", "C", "C", "C", "C", "C", "C", "C", "C", "C", "C", "C", "C", "C", "C", "C", "C", "Re", "Re", "Re", "Re", "Re", "Re", "Re", "Re", "Re", "Re", "Re", "Re", "Re", "Re", "Re", "Re", "Re", "Re", "Re", "Re", "Re", "Re", "Re", "Re", "Re", "Re", "Re", "Re", "Re", "Re"], "cartesian_positions_angstrom": [[-4.145, -5.697, -10.968], [-4.131, -2.833, -10.939], [-1.68, -1.418, -10.872], [-6.725, -7.132, -10.876], [-1.718, -4.255, -10.872], [-4.994, -4.252, -8.972], [-5.069, -7.109, -8.868], [-4.979, -1.445, -8.801], [-2.43, -5.643, -8.702], [-2.514, -2.823, -8.629], [-3.749, -5.296, -6.913], [-2.51, -0.89, -6.901], [-1.272, -1.754, -6.905], [-2.503, -4.42, -6.899], [-5.025, -4.488, -6.889], [-6.298, -5.298, -6.882], [-3.742, -1.765, -6.883], [-5.02, -0.95, -6.833], [-3.774, -6.239, -5.688], [-6.291, -6.239, -5.674], [-2.515, -7.105, -5.678], [-5.028, -3.555, -5.685], [-1.252, -2.686, -5.672], [-3.768, -2.69, -5.666], [-5.033, -7.107, -5.663], [-2.508, -3.543, -5.648], [-1.25, -1.781, -4.408], [-3.774, -1.781, -4.404], [-2.512, -0.89, -4.402], [-2.513, -4.454, -4.4], [-6.288, -5.34, -4.404], [-3.774, -5.338, -4.41], [-5.03, -0.888, -4.403], [-5.032, -4.445, -4.411], [-5.036, -3.561, -3.147], [-6.294, -6.231, -3.147], [-2.518, -3.561, -3.147], [-3.777, -6.231, -3.147], [-2.518, 0.0, -3.147], [-3.777, -2.67, -3.147], [0.0, 0.0, -3.147], [-1.259, -2.67, -3.147], [-3.777, -1.78, -1.888], [-5.036, -4.451, -1.888], [-1.259, -1.78, -1.888], [-2.518, -4.451, -1.888], [-3.777, -5.341, -1.888], [-2.518, -0.89, -1.888], [-6.294, -5.341, -1.888], [-5.036, -0.89, -1.888], [-2.518, 0.0, -0.629], [-3.777, -2.67, -0.629], [0.0, 0.0, -0.629], [-1.259, -2.67, -0.629], [-2.518, -3.561, -0.629], [-3.777, -6.231, -0.629], [-5.036, -3.561, -0.629], [-6.294, -6.231, -0.629], [-3.777, -5.341, 0.629], [-2.518, -0.89, 0.629], [-6.294, -5.341, 0.629], [-5.036, -0.89, 0.629], [-1.259, -1.78, 0.629], [-2.518, -4.451, 0.629], [-3.777, -1.78, 0.629], [-5.036, -4.451, 0.629], [-2.518, -3.561, 1.888], [-3.777, -6.231, 1.888], [-5.036, -3.561, 1.888], [-6.294, -6.231, 1.888], [0.0, 0.0, 1.888], [-1.259, -2.67, 1.888], [-2.518, 0.0, 1.888], [-3.777, -2.67, 1.888], [-1.259, -1.78, 3.147], [-2.518, -4.451, 3.147], [-3.777, -1.78, 3.147], [-5.036, -4.451, 3.147], [-6.294, -5.341, 3.147], [-5.036, -0.89, 3.147], [-3.777, -5.341, 3.147], [-2.518, -0.89, 3.147], [-1.255, -2.676, 4.4], [-6.29, -6.223, 4.404], [-2.514, -3.561, 4.405], [-5.035, -7.116, 4.404], [-2.511, -7.113, 4.4], [-5.038, -3.565, 4.409], [-3.777, -2.677, 4.398], [-3.776, -6.224, 4.405], [-1.251, -1.755, 5.644], [-5.026, -0.906, 5.658], [-2.515, -0.909, 5.663], [-3.772, -1.78, 5.67], [-2.518, -4.458, 5.676], [-3.776, -5.321, 5.666], [-6.299, -5.326, 5.681], [-5.04, -4.462, 5.689], [-6.298, -6.292, 6.832], [-2.537, -7.108, 6.878], [-2.51, -3.518, 6.882], [-3.778, -2.702, 6.886], [-1.267, -2.642, 6.892], [-5.011, -7.098, 6.897], [-3.771, -6.234, 6.896], [-5.05, -3.515, 6.915], [-1.255, -1.018, 8.62], [-6.372, -3.834, 8.71], [-6.336, -6.755, 8.801], [-3.726, -5.3, 8.851], [-3.796, -2.441, 8.971], [-2.04, -2.446, 10.868], [-4.596, -6.727, 10.86], [-2.074, -5.323, 10.869], [-4.666, -1.021, 10.939], [-4.649, -3.886, 10.959], [-6.298, -3.881, 13.123], [-3.757, -2.458, 13.062], [-1.259, -1.031, 13.125], [-6.269, -6.732, 13.094], [-3.757, -5.316, 13.078], [-4.611, -3.885, 15.241], [-2.099, -2.46, 15.256], [-4.61, -1.036, 15.243], [-4.614, -6.73, 15.254], [-2.098, -5.31, 15.248], [-6.286, -3.888, 17.428], [-3.76, -2.464, 17.412], [-1.249, -1.038, 17.424], [-6.282, -6.733, 17.416], [-3.762, -5.312, 17.42], [-4.596, -3.885, 19.545], [-2.104, -2.464, 19.607], [-4.602, -1.036, 19.544], [-4.624, -6.739, 19.574], [-2.106, -5.32, 19.592]]}, "structure_relaxed_in_r2scan": {"lattice_angstrom": [[-5.035, 0.0, 0.0], [-2.518, -7.121, 0.0], [3.057, 1.853, 32.716]], "species": ["Re", "Re", "Re", "Re", "Re", "Re", "Re", "Re", "Re", "Re", "C", "C", "C", "C", "C", "C", "C", "C", "C", "C", "C", "C", "C", "C", "C", "C", "C", "C", "C", "C", "C", "C", "C", "C", "C", "C", "C", "C", "C", "C", "C", "C", "C", "C", "C", "C", "C", "C", "C", "C", "C", "C", "C", "C", "C", "C", "C", "C", "C", "C", "C", "C", "C", "C", "C", "C", "C", "C", "C", "C", "C", "C", "C", "C", "C", "C", "C", "C", "C", "C", "C", "C", "C", "C", "C", "C", "C", "C", "C", "C", "C", "C", "C", "C", "C", "C", "C", "C", "C", "C", "C", "C", "C", "C", "C", "C", "Re", "Re", "Re", "Re", "Re", "Re", "Re", "Re", "Re", "Re", "Re", "Re", "Re", "Re", "Re", "Re", "Re", "Re", "Re", "Re", "Re", "Re", "Re", "Re", "Re", "Re", "Re", "Re", "Re", "Re"], "cartesian_positions_angstrom": [[-4.148, -5.906, -10.98], [-4.2, -3.004, -10.941], [-1.754, -1.616, -10.939], [-6.791, -7.302, -10.888], [-1.755, -4.415, -10.833], [-5.034, -4.414, -8.974], [-5.12, -7.222, -8.955], [-5.183, -1.708, -8.825], [-2.539, -5.834, -8.669], [-2.515, -2.886, -8.594], [-3.765, -5.303, -6.877], [-2.526, -0.892, -6.898], [-1.309, -1.776, -6.898], [-2.52, -4.424, -6.891], [-5.042, -4.505, -6.876], [-6.32, -5.303, -6.872], [-3.743, -1.779, -6.894], [-5.028, -0.945, -6.889], [-3.775, -6.253, -5.684], [-6.306, -6.241, -5.674], [-2.518, -7.124, -5.69], [-5.039, -3.559, -5.678], [-1.261, -2.685, -5.666], [-3.785, -2.678, -5.66], [-5.046, -7.105, -5.674], [-2.528, -3.536, -5.64], [-1.258, -1.78, -4.406], [-3.783, -1.772, -4.399], [-2.517, -0.887, -4.408], [-2.522, -4.452, -4.402], [-6.296, -5.34, -4.403], [-3.776, -5.349, -4.411], [-5.041, -0.888, -4.41], [-5.032, -4.453, -4.406], [-5.036, -3.561, -3.147], [-6.294, -6.231, -3.147], [-2.518, -3.561, -3.147], [-3.777, -6.231, -3.147], [-2.518, 0.0, -3.147], [-3.777, -2.67, -3.147], [0.0, 0.0, -3.147], [-1.259, -2.67, -3.147], [-3.777, -1.78, -1.888], [-5.036, -4.451, -1.888], [-1.259, -1.78, -1.888], [-2.518, -4.451, -1.888], [-3.777, -5.341, -1.888], [-2.518, -0.89, -1.888], [-6.294, -5.341, -1.888], [-5.036, -0.89, -1.888], [-2.518, 0.0, -0.629], [-3.777, -2.67, -0.629], [0.0, 0.0, -0.629], [-1.259, -2.67, -0.629], [-2.518, -3.561, -0.629], [-3.777, -6.231, -0.629], [-5.036, -3.561, -0.629], [-6.294, -6.231, -0.629], [-3.777, -5.341, 0.629], [-2.518, -0.89, 0.629], [-6.294, -5.341, 0.629], [-5.036, -0.89, 0.629], [-1.259, -1.78, 0.629], [-2.518, -4.451, 0.629], [-3.777, -1.78, 0.629], [-5.036, -4.451, 0.629], [-2.518, -3.561, 1.888], [-3.777, -6.231, 1.888], [-5.036, -3.561, 1.888], [-6.294, -6.231, 1.888], [0.0, 0.0, 1.888], [-1.259, -2.67, 1.888], [-2.518, 0.0, 1.888], [-3.777, -2.67, 1.888], [-1.259, -1.78, 3.147], [-2.518, -4.451, 3.147], [-3.777, -1.78, 3.147], [-5.036, -4.451, 3.147], [-6.294, -5.341, 3.147], [-5.036, -0.89, 3.147], [-3.777, -5.341, 3.147], [-2.518, -0.89, 3.147], [-1.258, -2.668, 4.403], [-6.292, -6.236, 4.404], [-2.513, -3.56, 4.405], [-5.035, -7.119, 4.407], [-2.515, -7.119, 4.404], [-5.037, -3.563, 4.408], [-3.777, -2.674, 4.408], [-3.775, -6.228, 4.407], [-1.258, -1.756, 5.645], [-5.032, -0.903, 5.664], [-2.523, -0.903, 5.664], [-3.777, -1.781, 5.682], [-2.508, -4.464, 5.674], [-3.772, -5.32, 5.669], [-6.293, -5.343, 5.681], [-5.041, -4.467, 5.679], [-6.302, -6.285, 6.876], [-2.553, -7.117, 6.89], [-2.499, -3.527, 6.873], [-3.775, -2.73, 6.884], [-1.26, -2.648, 6.894], [-4.988, -7.111, 6.892], [-3.769, -6.227, 6.893], [-5.053, -3.525, 6.877], [-1.278, -1.077, 8.593], [-6.278, -4.051, 8.673], [-6.16, -7.013, 8.82], [-3.692, -5.426, 8.945], [-3.771, -2.593, 8.988], [-2.025, -2.618, 10.823], [-4.532, -6.91, 10.934], [-2.006, -5.447, 10.896], [-4.608, -1.156, 10.951], [-4.595, -4.06, 10.989], [-6.238, -4.006, 13.144], [-3.659, -2.612, 13.116], [-1.158, -1.186, 13.178], [-6.184, -6.889, 13.137], [-3.65, -5.453, 13.131], [-4.584, -3.99, 15.229], [-2.052, -2.589, 15.291], [-4.572, -1.152, 15.262], [-4.578, -6.842, 15.256], [-2.052, -5.436, 15.269], [-6.196, -3.984, 17.483], [-3.702, -2.564, 17.437], [-1.189, -1.144, 17.459], [-6.215, -6.832, 17.475], [-3.689, -5.415, 17.447], [-4.544, -3.96, 19.583], [-2.076, -2.548, 19.606], [-4.561, -1.136, 19.539], [-4.59, -6.838, 19.585], [-2.111, -5.364, 19.597]]}}], "run_times": ["structure search with the learned potential PET-MAD, 2 runs (136 to 216 atoms): 649 to 817 s each on 16 vCPUs (Intel Xeon).", "r²SCAN relaxation in our DFT code, 2 runs (136 to 216 atoms): 360 to 780 s each on 16 vCPUs (AMD EPYC, Intel Xeon).", "r²SCAN single point in our DFT code (216 atoms): 850 s on 16 vCPUs (AMD EPYC).", "r²SCAN single point in our DFT code (136 atoms): 81 s on 16 vCPUs (AMD EPYC)."]}